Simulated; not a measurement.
{"step": "Al(CH3CH(CH2)CH3)3* + Ni(tmeda)Cl2* → Al(CH3CH(CH2)CH3)3Cl* + Ni(tmeda)Cl*", "abbreviations": {"CH3CH(CH2)CH3": "isobutyl, C4H9", "tmeda": "tetramethylethylenediamine, C6H16N2"}, "face": "NiAl(110)", "about": "Part of a network of reactions for the thermal atomic layer deposition of NiAl on itself. The slab was cut from the crystal at rev-vdW-DF2's lattice (a = 2.881 Å), and is 6.2 Å thick, with its lowest 50% of atoms held and Al and Ni outermost. In rev-vdW-DF2 it had the lowest surface energy of 8 endings of 5 low-index faces that aren't polar, each in its smallest cell, at chemical potentials midway between those of the film's equilibria with its two neighbouring solids. In rev-vdW-DF2's tests of this slab with Cl, CO and an adatom, a finer k-mesh than the energies' moved an energy of adsorption by up to 0.02 eV (1.2%), a wider cell (where the site was the same) by 0.01 eV (1.1%), and more held layers by 0.04 eV (2.9%), where the percentages are of those energies' mean size.", "method": "Plane-wave PAW DFT in our DFT code. rev-vdW-DF2 made the structures and vibrations, from starts that learned potentials proposed, and r²SCAN+rVV10, optB88-vdW and RPBE are single points on those structures. optB88-vdW is close kin to rev-vdW-DF2, so their agreement shows little, and RPBE has no dispersion, so it binds large fragments too weakly. A star marks what is adsorbed. Each fragment is alone in its cell on a clean face, where a film that grows is crowded and rough. Energies are electronic, with no zero-point energy unless they say so. The slab is Al56Ni56, with its lowest 56 atoms held, in a cell of 1.64 nm² by 25 Å, with a dipole correction. Its k-mesh is 2×2 shifted for structures and 3×3 for energies, which are extrapolated from a Gaussian smearing of 0.2 eV. Each energy had a search for lower electronic states. rev-vdW-DF2's also tested for a magnet, and the other methods have spin only where it found one. Wavenumbers are with the slab held still, so by the reduced mass the stretch of a bond to one of its atoms is too low, by up to about half where that atom is much the lighter. Reactants and products are each at their lowest found, and apart, from runs that aren't among those timed here. For a metal complex that any cycle doses, a whole silane, H2, O2, O3 and N2O, that is only among the forms in which it lands from the gas. Atoms count as bonded within 1.22 times the sum of their covalent radii plus 0.1 Å, and hollows of different stacking aren't told apart.", "search": "The learned potential PET-MAD began 36 scans and 80 guesses with the bonds half made, and refined the lowest. DFT tried 1 of the lowest paths, and a lower one may exist. Moves between sites and conformers are taken to be faster than the step. One calculator jumped between all these structures, which is the likely cause of any warning on its trajectory's energy.", "known_errors": ["Against 15 barriers of small molecules on Ru, Rh, Ir and NiAl, derived from measurements (three are those of functionals that match molecular beams, one of them RPBE), the mean absolute error was 0.41 eV (46% of the mean size) in rev-vdW-DF2, 0.50 (55%) in r²SCAN+rVV10, 0.35 (39%) in optB88-vdW and 0.16 (18%) in RPBE. On average rev-vdW-DF2 put the 7 from the gas 0.56 eV (77%) too low, the 5 splittings on the surface 0.29 eV (31%) too low and the 3 recombinations 0.28 eV (22%) too high. In rev-vdW-DF2, 29 differences between them of over 0.2 eV (0.87 on average) were 58% off, and 86% had the right sign. So rev-vdW-DF2 missed our pass mark (0.2 eV and 25%, with differences under 50% off and 85% right in sign). RPBE met it. Trends between faces are barely tested. No measured case had a halogen, a precursor or a large ligand, or was on Mo or a silicide.", "In all 26 whole reactions that were checked against tabulated enthalpies (of metal halides, carbonyls and RuO₄), all four methods put the way from the gaseous precursor to the film too far uphill, by a mean 1.6 to 1.9 eV a molecule (47% to 57% of the mean size). Their spread doesn't show this error, and how it's shared among the steps is unknown.", "A random 162 steps were searched again on PET-MAD alone, about three times as hard and from another seed. In rev-vdW-DF2 its top was over 0.1 eV lower (about 14% of a typical barrier) in 24, and that much higher in 11. Only 10 of the lower ones were converged saddles that lead to the products, and those were at most 0.5 eV lower.", "As a test of the program alone, VASP made r²SCAN+rVV10 single points on the same structures for 1099 steps of smaller fragments without spin. Its barriers differed from our DFT code's by a mean 0.004 eV (0.6% of their mean size), and by at most 0.03."], "outcome": "On the lowest proposed path DFT couldn't converge this step's saddle, so the barrier is only an estimate, which may be too high or too low. The top is no stationary point: DFT relaxed it with its reacting coordinates held where PET-MAD's path was highest, and with springs on any other bond within the adsorbate that was about to part. Its distances from the slab were held too, as a first relaxation slid away from that point or was otherwise unsound. ", "reaction_energy_eV": {"rev-vdW-DF2": -0.91, "r²SCAN+rVV10": -0.49, "optB88-vdW": -0.98, "RPBE": -0.63, "range": "0.49 eV, 65% of their mean size (0.49 eV without RPBE)", "signs": "agree"}, "in_rev-vdW-DF2": {"apart": {"Al(CH3CH(CH2)CH3)3*": "Al to 2 Al and 2 Ni; C to 1 Al", "Ni(tmeda)Cl2*": "Cl to 1 Al and 1 Ni; Cl to 1 Al", "Al(CH3CH(CH2)CH3)3Cl*": "C to 1 Al; Cl to 1 Al", "Ni(tmeda)Cl*": "Ni to 2 Al and 2 Ni; N to 1 Al; Cl to 1 Ni"}, "at_the_top": {"bonds_to_the_slab_Å": {"Al1–Ni(s)": [2.85], "H17–Al(s)": [1.99], "Ni41–Al(s)": [2.27, 2.3], "Ni41–Ni(s)": [2.45], "N46–Al(s)": [2.25], "Cl66–Al(s)": [2.33], "Cl67–Ni(s)": [2.44], "Cl67–Al(s)": [2.75]}, "own_bonds_Å": {"Al1–C2": 2.05, "C2–C5": 1.53, "C5–C7": 1.53, "C5–C11": 1.53, "Al1–C15": 2.18, "C15–C18": 1.53, "C18–C20": 1.54, "C18–C24": 1.53, "Al1–C28": 2.05, "C28–C31": 1.53, "C31–C33": 1.53, "C31–C37": 1.53, "C42–N46": 1.48, "N46–C47": 1.48, "N46–C51": 1.5, "C51–C54": 1.53, "Ni41–N57": 2.03, "C54–N57": 1.49, "N57–C58": 1.48, "N57–C62": 1.48, "Al1–Cl66": 2.31, "Ni41–Cl67": 2.36}, "bader_charge_e": -1.96, "bader_charges_e": {"Al1": 2.17, "C2": -0.6, "C5": 0.08, "C7": 0.02, "C11": 0.02, "C15": -0.48, "C18": 0.08, "C20": 0.01, "C24": 0.03, "C28": -0.59, "C31": 0.09, "C33": 0.02, "C37": 0.02, "Ni41": -0.48, "C42": 0.28, "N46": -1.08, "C47": 0.28, "C51": 0.27, "C54": 0.29, "N57": -0.94, "C58": 0.29, "C62": 0.29, "Cl66": -0.87, "Cl67": -0.59}, "work_function_eV": {"clean": 4.87, "with_it": 4.15}, "d_band_centre_of_the_bonded_atoms_when_clean_eV": -1.54, "largest_move_of_a_slab_atom_Å": 0.33, "structure_Å": "Al1 0.00 0.00 2.67; C2 -0.89 -1.66 3.46; H3 -0.40 -2.46 2.87; H4 -0.49 -1.80 4.49; C5 -2.40 -1.94 3.49; H6 -2.85 -1.57 2.54; C7 -2.73 -3.43 3.57; H8 -3.82 -3.62 3.53; H9 -2.27 -3.99 2.74; H10 -2.34 -3.86 4.51; C11 -3.09 -1.21 4.64; H12 -2.74 -1.62 5.61; H13 -2.89 -0.13 4.64; H14 -4.19 -1.35 4.61; C15 1.97 -0.93 2.66; H16 1.91 -1.96 2.25; H17 2.46 -0.25 1.92; C18 2.90 -0.90 3.88; H19 3.12 0.16 4.11; C20 4.24 -1.61 3.59; H21 4.93 -1.52 4.45; H22 4.72 -1.18 2.70; H23 4.07 -2.68 3.39; C24 2.25 -1.52 5.13; H25 1.95 -2.56 4.93; H26 2.96 -1.53 5.97; H27 1.35 -0.97 5.44; C28 0.84 1.80 3.17; H29 0.26 2.62 2.71; H30 1.82 1.80 2.65; C31 1.08 2.18 4.64; H32 1.66 1.39 5.13; C33 1.89 3.48 4.75; H34 2.86 3.39 4.23; H35 2.09 3.75 5.80; H36 1.34 4.32 4.28; C37 -0.25 2.32 5.40; H38 -0.87 3.09 4.92; H39 -0.09 2.61 6.45; H40 -0.82 1.37 5.39; Ni41 -2.97 4.81 1.56; C42 -7.96 3.25 3.13; H43 -8.86 2.76 2.74; H44 -7.96 3.19 4.23; H45 -7.98 4.29 2.81; N46 -6.77 2.56 2.58; C47 -6.82 1.13 2.98; H48 -6.86 1.05 4.08; H49 -5.93 0.61 2.60; H50 -7.71 0.65 2.54; C51 -5.49 3.11 3.14; H52 -5.35 2.68 4.14; H53 -4.67 2.73 2.50; C54 -5.43 4.64 3.21; H55 -5.96 5.00 4.12; H56 -5.91 5.09 2.33; N57 -4.03 5.14 3.26; C58 -4.08 6.61 3.44; H59 -3.05 7.01 3.44; H60 -4.57 6.87 4.40; H61 -4.63 7.06 2.61; C62 -3.28 4.53 4.37; H63 -2.30 5.02 4.45; H64 -3.12 3.46 4.19; H65 -3.83 4.66 5.33; Cl66 -2.05 1.05 2.44; Cl67 -0.72 5.26 2.13; Ni(s) 0.24 0.08 -0.18; Al(s) 2.63 -0.68 -0.02; Al(s) -2.09 6.06 -0.12; Al(s) -4.49 4.23 -0.06; Ni(s) -2.07 3.42 -0.25; Al(s) -6.80 2.62 0.32; Al(s) -2.08 0.93 0.11; Ni(s) 0.28 5.10 -0.08"}}, "notes": ["Ni(tmeda)Cl2* is taken as it lands from the gas, with no full bond from its Ni to the slab. A form with one may be much lower, and may be the one in which it lands on another face.", "In optB88-vdW the top lies below the reactants or the products, so the barrier is only the rise to the higher of those."], "run_times": ["a search for a fragment's poses with the learned potential PET-MAD (152 atoms): 2,747 s on 16 vCPUs (AMD EPYC).", "a search for a step's saddles with the learned potential PET-MAD (179 atoms): 5,891 s on 16 vCPUs (AMD EPYC).", "rev-vdW-DF2 search for a saddle and its ends in our DFT code, with the learned potential PET-MAD choosing the steps (179 atoms): 1,299 s on 16 vCPUs (AMD EPYC).", "rev-vdW-DF2 relaxation of a slab in our DFT code (112 atoms): 39 s on 16 vCPUs (AMD EPYC).", "rev-vdW-DF2 single point on a slab in our DFT code, with a search for lower electronic states, 3 runs (112 to 179 atoms): 30 to 650 s each on 16 vCPUs (AMD EPYC, Intel Xeon).", "r²SCAN+rVV10 single point on a slab in our DFT code, with a search for lower electronic states, 2 runs (112 to 179 atoms): 181 to 462 s each on 16 vCPUs (AMD EPYC).", "optB88-vdW single point on a slab in our DFT code, with a search for lower electronic states, 2 runs (112 to 179 atoms): 49 to 167 s each on 16 vCPUs (AMD EPYC, Intel Xeon).", "RPBE single point on a slab in our DFT code, with a search for lower electronic states, 2 runs (112 to 179 atoms): 39 to 233 s each on 16 vCPUs (AMD EPYC, Intel Xeon).", "rev-vdW-DF2 relaxation of a held top in our DFT code, with the learned potential PET-MAD choosing the steps (179 atoms): 150 s on 16 vCPUs (AMD EPYC).", "rev-vdW-DF2 force constants of an adsorbate by finite differences in our DFT code, 12 runs (179 atoms): 942 to 2,929 s each on 16 vCPUs (AMD EPYC, Intel Xeon)."]}